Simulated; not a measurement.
{"formula": "Mg(OH)2", "space_group": "P-3m1", "property": "the optical frequencies, with the atoms that move in each", "method": {"name": "lattice dynamics at Γ, starting from the crystal as relaxed in optB86b-vdW", "program": "VASP 6.6.1", "run_in": "optB86b-vdW", "as_run": ["VASP calculated the vibrations at Γ from displacements in optB86b-vdW, for the relaxed crystal."], "in_general": "The harmonic frequencies at the zone centre of the primitive cell are calculated in the ground state's own method and magnetic order, for a metal or an insulator. They leave out the longitudinal shift, anharmonicity and the rest of the zone, so they can't show that a crystal is stable. Against 15 or more crystals' measurements, r²SCAN's and HSE06's highest frequency was typically 2 or 3% off, more if soft. Our DFT code gives the force constants, or VASP the forces on displaced atoms, from which our own scripts take them. The scripts impose the crystal's symmetry and the acoustic sum rule, and find the modes."}, "notes": ["VASP calculated the vibrations at Γ from displacements in optB86b-vdW, for the relaxed crystal."], "structure": {"cell": {"a": 3.163, "c": 4.667}, "sites": [["Mg", "1a", 0, 0, 0], ["O", "2d", "1/3", "2/3", 0.2232], ["H", "2d", "1/3", "2/3", 0.4314]], "relaxed_in": "optB86b-vdW", "starting_structure": "a measured one from the Crystallography Open Database"}, "values": {"lowest_optical_vibration_at_Γ_in_cm⁻¹": 280, "highest_vibration_at_Γ_without_the_longitudinal_shift_in_cm⁻¹": 3664}, "notes_on_the_results": {"notes": ["Optical vibrations at Γ in cm⁻¹, each with the element that has the largest share of its kinetic energy: 280 (×2, 99% O), 364 (×2, 58% Mg), 397 (×2, 91% H), 448 (94% O), 475 (58% Mg), 828 (×2, 99% H), 3618 (94% H), 3664 (94% H). In a polar crystal these are the transverse frequencies.", "Each element's frequency in cm⁻¹, if one of its atoms moved in every primitive cell, all in step, with the other atoms held, as a root mean square over sites and directions: Mg 310, O 592 and H 2108. That leaves out the forces between an atom and its own copies, the nearest 3.2 Å away, so an atom that moved alone could be far faster. The root mean square of all the frequencies at Γ, with the three acoustic ones as zero, is 1392 cm⁻¹."]}, "run_times": {"this_calculation": ["VASP, optB86b-vdW forces in one displaced cell for Γ phonons, 5 runs (5 atoms, 245 k-points): 38 to 41 s each on 16 vCPUs, summing to 3.3 min."]}}